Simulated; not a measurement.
{"formula": "K6H2Cl3F", "space_group": "C2/m", "property": "orbital make-up of the electronic states", "method": {"name": "r²SCAN+rVV10, with Löwdin's projections of the states", "program": "our DFT code", "known_error": "In our tests on 61 crystals, our DFT code and VASP agreed within 0.05 eV on a centre and 1 point on a share nine times in ten, but another choice of orbitals often changes a share by 10 to 60% of itself, and typically moves a centre by 0.1 eV, or by 0.3 for an early metal's d and 0.7 for a metal's p."}, "notes": ["Our DFT code projects the states on free atoms' orbitals, made orthogonal by Löwdin's method, and our own script averages over energy, so counts and shares are approximate.", "A shell's centre is the mean energy of the middle 80% of its filled states, over all its element's atoms, and its marks are the means around their 10% and 90% points. Its count includes its share of the bonds, so a formally empty shell has one too.", "What a shell has below the lowest energy that is counted, as in the 2s bands of N, O and F, is left out, so its count can be short.", "Energies are from the valence-band top, and states are counted down to −12 eV, or −17 for K 3p. A shell may have gaps between its marks, so its centre is a mean and needn't be a level. Weight in a distant band can pull a mark far out, and the centre too.", "The shares of the highest filled and the lowest empty state are means over any states that are degenerate with them. Those within 0.3 eV can differ, since a flatter band nearby can outweigh that state.", "The remaining notes are on the crystal's structure and ground state.", "The gap in r²SCAN+rVV10 is typically 20 to 30% too narrow, by our tests."], "caution": "Some of these results are doubtful; see the notes after them.", "values": {"filled_shells": {"K 3p": {"electrons_per_atom": 6.0, "centre_eV": -12.6, "lower_mark_eV": -12.8, "upper_mark_eV": -12.4}, "H 1s": {"electrons_per_atom": 1.6, "centre_eV": -0.16, "lower_mark_eV": -0.4, "upper_mark_eV": 0.0}, "Cl 3p": {"electrons_per_atom": 5.8, "centre_eV": -2.21, "lower_mark_eV": -2.5, "upper_mark_eV": -1.8}, "F 2p": {"electrons_per_atom": 5.8, "centre_eV": -2.92, "lower_mark_eV": -3.0, "upper_mark_eV": -2.7}}, "shares_within_0.3_eV_of_the_valence_band_top_percent": {"H 1s": 83, "Cl 3p": 2, "the rest": 15}, "shares_within_0.3_eV_of_the_conduction_band_bottom_percent": {"H 1s": 3, "Cl 3p": 2, "the rest": 95}, "shares_of_the_highest_filled_state_percent": {"H 1s": 90, "Cl 3p": 1, "the rest": 9}, "shares_of_the_lowest_empty_state_percent": {"Cl 3p": 2, "the rest": 97}}, "structure": {"cell": {"a": 18.163, "b": 4.146, "c": 8.345, "beta": 103.83}, "sites": [["K", "4i", 0.1561, 0, 0.5946], ["K", "4i", 0.1724, 0, 0.0693], ["K", "4i", 0.4956, 0, 0.2749], ["H", "4i", 0.3355, 0, 0.1702], ["Cl", "2a", 0, 0, 0], ["Cl", "4i", 0.3319, 0, 0.6652], ["F", "2c", 0, 0, 0.5]], "relaxed_in": "r²SCAN+rVV10", "starting_structure": "a calculated one from the Alexandria database"}, "ground_state": {"method": "r²SCAN+rVV10", "program": "our DFT code", "energy_above_hull_meV_per_atom": 26, "magnetic_order": "none"}, "notes_on_the_results": {"notes": ["The highest energy at which K 3p holds most of the states is −12.29 eV, and the next band begins 9.20 eV above that.", "The rest of the states lies in shells that aren't named, such as most elements' outer s, or in no orbital, as between the atoms. At the conduction-band bottom it is so large that the named shells are a poor description. Most metals' empty p shells aren't projected on, so their neighbours' counts and shares take in part of that weight."]}, "run_times": {"this_property": ["Our DFT code, r²SCAN+rVV10 single point with density of states (12 atoms, 108 k-points, 1,372-point k-mesh for the density of states): 67 s on 16 vCPUs (Intel Xeon)."]}}